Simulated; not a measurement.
{"formula": "Ba5Ru2O9Br2", "space_group": "P6_3/mmc", "property": "dielectric response", "method": {"name": "r²SCAN finite displacements for the vibrations and the Born charges, by forces and Berry phases, and HSE06 perturbation theory for the electronic permittivity, at 0 K, in its magnetic order and averaged over that order's domains", "program": "dft", "known_error": "In our tests of this method on magnetic insulators in which HSE06 gave a value, most of them with a U, the electronic permittivity was typically 5% from the measured one (12 crystals, whose mean errors reached 10%), and the static one typically 7% (15, many measured at room temperature, whose mean errors reached 21%), but no tested crystal had a moment on a 4d or 5d metal."}, "notes": ["Perturbation theory here doesn't take r²SCAN with spin, so the electronic permittivity is HSE06's, on the same structure.", "The indices and the reflectance, at normal incidence, hold well below the gap and above the vibrations, and the polarisability is by Clausius and Mossotti's relation. A single permittivity is a mean over directions, and the single index and the reflectance follow from the mean electronic permittivity. The principal indices are listed lowest first, and the birefringence is their spread.", "Tensors have x along a and y in the plane of a and b, and a Born tensor is that of the atom at its site's listed position, with a row for each direction of the field. An element's sites are numbered in the structure's order.", "The listed frequencies are harmonic, at Γ and transverse, with each degenerate set given once. Stability away from Γ wasn't calculated.", "The remaining notes are on the crystal's structure and ground state.", "r²SCAN can choose the wrong magnetic order, or give one to a crystal that really has none."], "caution": "Some of these results are doubtful; see the notes after them.", "values": {"static_permittivity": 12.4, "electronic_permittivity": 3.71, "ionic_permittivity": 8.72, "refractive_index": 1.93, "principal_refractive_indices": [1.885, 1.948, 1.948], "birefringence": 0.062, "reflectance_below_the_gap": 0.1, "electronic_polarisability_Å3_per_formula_unit": 43.3, "static_permittivity_tensor": [[14.6, 0, 0], [0, 14.6, 0], [0, 0, 8.08]], "electronic_permittivity_tensor": [[3.79, 0, 0], [0, 3.79, 0], [0, 0, 3.55]], "born_charges_e": [{"site": "Ba1", "mean": 2.45, "tensor": [[3.09, 0, 0], [0, 3.09, 0], [0, 0, 1.17]]}, {"site": "Ba2", "mean": 3.21, "tensor": [[2.88, 0, 0], [0, 2.88, 0], [0, 0, 3.88]]}, {"site": "Ba3", "mean": 2.63, "tensor": [[3.01, 0, 0], [0, 3.01, 0], [0, 0, 1.88]]}, {"site": "Ru", "mean": 4.09, "tensor": [[4.42, 0, 0], [0, 4.42, 0], [0, 0, 3.44]]}, {"site": "O1", "mean": -2.05, "tensor": [[-1.4, 0, 0], [0, -2.98, 0], [0, 0, -1.78]]}, {"site": "O2", "mean": -2.24, "tensor": [[-1.52, 0, 0], [0, -3.47, 1.51], [0, 1.02, -1.73]]}, {"site": "Br", "mean": -1.36, "tensor": [[-1.08, 0, 0], [0, -1.08, 0], [0, 0, -1.92]]}], "infrared_active_frequencies_cm-1": [55, 87, 91, 107, 114, 117, 125, 153, 181, 303, 344, 375, 450, 552, 614, 724], "permittivity_that_each_adds": [0.61, 0.41, 0.2, 0.29, 0.01, 0.17, 4.89, 0.55, 0.17, 0.04, 0.09, 0.11, 0.34, 0.12, 0.65, 0.1], "other_optical_frequencies_cm-1": [15, 38, 41, 51, 65, 69, 71, 71, 72, 85, 87, 94, 98, 98, 99, 100, 105, 105, 114, 118, 123, 125, 125, 139, 147, 147, 150, 178, 181, 235, 236, 244, 244, 251, 251, 299, 299, 303, 355, 362, 362, 375, 428, 428, 450, 548, 548, 575, 603, 603, 614, 756, 761, 762], "highest_polar_longitudinal_frequency_cm-1": 758}, "structure": {"cell": {"a": 5.847, "c": 25.781}, "sites": [["Ba", "2c", "1/3", "2/3", 0.25], ["Ba", "4f", "1/3", "2/3", 0.0873], ["Ba", "4f", "1/3", "2/3", 0.6735], ["Ru", "4e", 0, 0, 0.1955], ["O", "6h", 0.8493, 0.6986, 0.25], ["O", "12k", 0.1598, 0.3196, 0.1588], ["Br", "4f", "1/3", "2/3", 0.546]], "relaxed_in": "r²SCAN", "starting_structure": "a calculated one from the Materials Project"}, "ground_state": {"method": "r²SCAN", "program": "dft", "energy_above_hull_meV_per_atom": 0, "magnetic_order": "antiferromagnetic"}, "notes_on_the_results": {"notes": ["Of the 8.72 that the ions add to the mean permittivity, 4.89 comes from the vibration at 125 cm⁻¹ (kinetic energy 43% O, 33% Ba and 25% Ru). The lowest vibration that adds 0.1 or more is at 55 cm⁻¹ (79% Br and 15% Ba), and adds 0.61. The polar vibrations' mean frequency, weighted by what each adds and taken over inverse squares, is 115 cm⁻¹.", "The lowest optical vibration's kinetic energy is 62% Ba, 19% Ru and 13% O, and the highest one's 94% O.", "The lowest frequency is too near zero to tell whether the crystal would distort, since for such a vibration a real one under 20 cm⁻¹ can't be told from an imaginary one.", "The structure's symmetry forbids piezoelectricity.", "For comparison, the crystal was relaxed again and calculated wholly in PBEsol, with a U of 3.5 eV on Ru. Its volume there is 3.1% smaller. Its gap on the k-mesh is then 1.50 eV. That gives a mean electronic permittivity of 4.36 and a static one of 13.8, with the lowest vibration at 14 cm⁻¹. That relaxation, and any run in PBEsol with phonons or Berry phases, count in this record's times, but not in its values.", "The remaining notes are on the crystal's structure and ground state.", "Without a U, the gap in r²SCAN of a compound with moments on an open d shell can be several times too narrow.", "The ground state leaves out spin–orbit coupling, which is strong on Ru, and can change or remove the moments, and with them the order and any gap."]}, "run_times": {"this_property": ["r²SCAN finite-difference Γ-point phonons with their ground state (72 atoms, 12 k-points, spin-polarised): 49 min on 16 vCPUs (Intel Xeon).", "r²SCAN single point with Berry-phase polarisation, 37 runs (72 atoms, 30 k-points, spin-polarised): 70 s to 6.2 min each on 16 vCPUs, summing to 2.4 h.", "HSE06 single point (72 atoms, 6 k-points, spin-polarised): 6.3 min on 16 vCPUs (Intel Xeon).", "HSE06 DFPT permittivity and Born charges with their ground state (72 atoms, 6 k-points, further k-points of its own for the field's response, spin-polarised): 49 min on 32 vCPUs (Intel Xeon).", "PBEsol+U single point, 2 runs (72 atoms, spin-polarised): 21 s (8 k-points) and 43 s (30 k-points) on 16 vCPUs (AMD EPYC).", "PBEsol+U relaxation (72 atoms, 8 k-points, spin-polarised, 7 steps): 40 s on 16 vCPUs (AMD EPYC).", "PBEsol+U single point with band energies, 3 runs (72 atoms, 30 k-points, spin-polarised): from 51 s (bands at 7 k-points) to 2.0 min (bands at 35 k-points) on 16 vCPUs (AMD EPYC), summing to 4.0 min.", "PBEsol+U DFPT Γ-point phonons, permittivity and Born charges with their ground state (72 atoms, 12 k-points, further k-points of its own for the field's response, spin-polarised): 43 min on 16 vCPUs (Intel Xeon).", "Together these used 93 vCPU-hours."]}}